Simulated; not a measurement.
{"film": "amorphous In–Ga–Zn oxide (In:Ga:Zn = 1:3:6)", "defect": "an oxygen vacancy", "series": "Oxygen vacancies in amorphous In–Ga–Zn oxide (In:Ga:Zn = 1:3:6), from site to site", "method": "Plane-wave PAW DFT in our DFT code, at the one k-point (¼, ¼, ¼) and at the film's own fixed lattice. r²SCAN found the structures, with the middle of a smooth cutoff at 330 eV in the searches and then at 540 eV. HSE06, DD-PBE0 and HISS are single points at those structures, at 510 eV. DD-PBE0 has 1/ε∞ = 0.288 of exact exchange, by the film's calculated ε∞, and HISS is a double range-separated hybrid. An even number of electrons was relaxed without spin, and then tested for a lower magnetic state in r²SCAN, but in the hybrids only at saddles with a narrow gap. \"HSE06, relaxed\" is no single point, but has each structure converged again in HSE06. At each charge DFT relaxed starting structures about the site, and for a full shell that stayed there a learned potential proposed more. The lowest form at the site was taken, which needn't be the lowest in the cell. Where hops were searched, it then settled, step by step, into any lower minimum that it reaches with its electrons kept, either over less than 0.2 eV or, if that minimum is no hop away, by a way no higher than its lowest hop. Values are for the settled form unless they say otherwise. A vacancy lies at that O site of the perfect film which is left over when all O are matched to those by the least movement, so it can move while trapped electrons stay on some of the same metals. An ionised one often settles at another site, and its main level then includes that move. Annealing, which wasn't done, would let an ionised one find lower sites and the glass close up further about it, and so raise its levels. A formation energy has the Fermi level at the conduction edge, counts O from ½O₂ and H from ½H₂ at rest, and has Kumagai and Oba's correction for a charge's images. A level (q/q′) is the Fermi level at which those charges tie. Levels are counted from the same method's conduction edge in the perfect cell, with its atoms at rest, so a negative one is in the gap and a positive one in the band. That edge is at Γ, from a 2×2×2 mesh. Electrons that spread over more than a quarter of the atoms are the band's, and give no value. Atoms' shares and charges, lengths and harmonic wavenumbers are r²SCAN's. A free energy adds the ideal gas and three modes for each atom that comes or goes, and no other change in the film's vibrations or edges. To see whether the glass itself had relaxed, each full shell's form was undone, with any missing O put back in the best of up to 25 holes. A form one hop away wasn't, and may include such a gain. It's the end of one of the lowest few hops, and others may end lower. In, Ga and Zn count as bonded to O within 2.65, 2.35 and 2.5 Å, and to H within 2.45, 2.2 and 2.25. A bond to O is broken or made if it passes that by 0.15 Å on both sides. Coordinates are in Å from the O, the vacant site, the H or the middle of two H.", "film's_making": "The film is modelled by 8 cubic, periodic and stoichiometric cells of 154 atoms, with no surface and no hydrogen of their own. A learned potential cooled each from a melt, at 10 K/ps from 1,900 to 700 K, at no pressure. r²SCAN relaxed the cells to zero pressure, though a cube keeps a shear stress of about 1 GPa, and aged them: it put a vacancy (neutral, and +2) or a proton at each O, or a hydride beside each metal atom, relaxed, undid that and relaxed again, and kept any form that was over 0.04 eV lower with no O–O or metal–metal bond. A wider search can still find lower ones. A sputtered or ALD film isn't made so, and its structure may differ.", "known_errors": "At 34 sites r²SCAN's search was repeated with twice the effort and another seed. Of their 60 forms, 49 kept their energy within 0.05 eV. Seven came out lower, by up to 0.4 eV (about 30% of r²SCAN's gap), and four higher, by up to 0.75. Forms in five compositions were relaxed again in cells eight times as large, in r²SCAN at the lower cutoff and with no new search. Some bare vacancies then gave their electrons to the band, and fell by 0.4 to 1.5 eV (30% of r²SCAN's gap or more), so the small cell can hold forms that a film wouldn't. They were all three neutral ones whose filled level lay within 0.3 eV of the conduction edge, three of 13 from there to 0.7, and seven of nine at +1 within 0.6, but none of 13 deeper forms. With electrons kept at the defect, 39 levels moved by 0.05 eV (root mean square; 4% of that gap), and 81 formation energies by 0.06, but 20 others, in which more than five atoms move over 0.5 Å, by 0.18 (15%). At the same structures, 16 r²SCAN levels differed in VASP by 0.04 eV, and 40 formation energies by 0.07 (root mean squares; 3 and 5% of the gap). From each method's conduction edge, 29 levels lay on average 0.57 eV higher in r²SCAN than in the RPA with G₀W₀'s edge, and 0.40 higher in HSE06 (19 and 14% of G₀W₀'s gap). DD-PBE0's and HISS's differed from the RPA's by 2 and 5% of it (root mean squares), though their gaps are 17% wider. Where the ionised vacancy barely stays at its site, how far it settles depends on the search. ", "lab_check": "We found no measured thermodynamic level or formation energy of this defect in an amorphous film, so those and their trends with composition are unchecked. In crystalline ZnO, each method makes the vacancy deep, with no stable +1 charge, as is observed. Its filled level's depth there was 32% (1.0 eV) less than its absorption peak's energy in HSE06, which misses our bar of 0.8 eV, and 9 to 11% less in DD-PBE0 and HISS. With no bar set, 53 neutral vacancies' filled levels in amorphous InGaZnO₄ were compared with the mean optical depths of states in two sorts of transistor, which were put down to vacancies only by comparison with DFT. On average HSE06's were 17 and 31% too shallow, DD-PBE0's 36 and 13% too deep, and HISS's within 15%. HSE06's gap of amorphous InGaZnO₄ is 21% under measured ones, and DD-PBE0's and HISS's are 8 to 9% over.", "cell": {"atoms": "In7 Ga21 Zn42 O84", "side_Å": 12.53, "film's_density_g/cm³": 5.44}, "site": "cell 1, site 99 (Zn4), an O that was chosen at random, apart from its cell's others", "that_O_in_the_perfect_film": {"its_metals_(and_how_many_O_each_has)": "Zn at 1.95 Å (4 O), Zn at 1.96 Å (5 O), Zn at 1.99 Å (4 O), Zn at 2.01 Å (4 O)", "Bader_charge_e": -1.3, "electron's_potential_energy_over_the_mean_at_O_eV": 0.07, "atoms_within_3.5_Å_xyz": "O 0.00 0.00 0.00; Zn 0.04 1.15 -1.57; Zn 1.24 0.37 1.47; Zn -1.87 -0.63 0.26; Zn 1.02 -1.67 -0.45; Zn -1.09 2.11 1.28; O 2.71 -0.73 -0.06; O -2.63 1.05 0.89; O -2.01 -1.93 -1.19; O -1.44 2.32 -1.36; O -0.35 1.11 2.85; O 1.95 1.20 -2.08; O -1.89 -1.54 1.98; O 1.56 -1.33 2.39; O 0.11 -3.22 0.42; O 0.90 -2.12 -2.34; Zn -1.05 -1.51 -2.81; O -0.22 0.18 -3.35"}, "cell's_gap_eV": {"r²SCAN": 1.19, "HSE06": 2.36, "DD-PBE0": 3.43, "HISS": 3.23, "HSE06, relaxed": 2.4}, "calculated_static_permittivity_in_the_correction": 11.7, "charges": [{"charge": "+2", "starting_structures": "28, of which 5 went to another place or bonding", "film's_change": {"furthest_move": "Zn by 0.63 Å", "move_over_0.5_Å": "2 Zn", "bonds_made": "2 Zn–O"}, "atoms_within_3.5_Å_xyz": "Zn 1.44 0.32 1.60; Zn 0.01 1.36 -1.86; Zn 1.33 -2.12 -0.43; O 2.49 -0.55 0.05; Zn -2.49 -0.74 0.22; Zn -1.12 2.12 1.29; O -0.25 0.97 2.65; O -2.64 1.05 0.83; O -1.45 2.32 -1.33; O 1.88 1.23 -2.05; O -2.05 -1.93 -1.22; O -1.95 -1.55 1.90; O 1.59 -1.42 2.43; O 0.89 -2.15 -2.31; O 0.03 -3.29 0.45; Zn -1.05 -1.51 -2.81; O -0.23 0.17 -3.42", "formation_energy_eV": {"r²SCAN": 4.56, "HSE06": 4.92, "DD-PBE0": 5.9, "HISS": 6.03, "HSE06, relaxed": 4.97}, "of_which_the_images'_correction_in_r²SCAN_eV": 0.55, "a_lower_form_one_hop_away": {"hop": "the vacancy moves", "barrier_in_r²SCAN_eV": 0.51, "formation_energy_eV": {"r²SCAN": 3.52, "HSE06": 3.75, "DD-PBE0": 4.68, "HISS": 4.67, "HSE06, relaxed": 3.8}}}, {"charge": "+1", "starting_structures": "4, of which 1 gave electrons to the conduction band", "trapped_electrons": {"of_the_highest_filled_level": "Zn with 3 O has 19% (and gains 0.29 e), Zn with 4 O has 13% (and gains 0.19 e), Zn with 3 O has 5% (and gains 0.05 e), Zn with 3 O has 4% (and gains 0.07 e)", "closest_of_those_metals": "Zn–Zn at 2.91 Å, against 2.91 in the perfect film"}, "film's_change": {"furthest_move": "O by 0.50 Å", "bonds_made": "1 Zn–O"}, "trapped_electrons'_Kohn–Sham_level_eV": {"r²SCAN": -0.53, "HSE06": -1.06, "DD-PBE0": -1.97, "HISS": -1.48, "HSE06, relaxed": -1.17}, "formation_energy_eV": {"r²SCAN": 4.47, "HSE06": 4.59, "DD-PBE0": 5.13, "HISS": 5.42, "HSE06, relaxed": 4.61}, "of_which_the_images'_correction_in_r²SCAN_eV": 0.15}, {"charge": "0", "starting_structures": "35", "trapped_electrons": {"of_the_highest_filled_level": "Zn with 3 O has 11% (and gains 0.38 e), Zn with 3 O has 10% (and gains 0.37 e), Zn with 3 O has 9% (and gains 0.33 e), Zn with 4 O has 7% (and gains 0.19 e)", "closest_of_those_metals": "Zn–Zn at 2.62 Å, against 3.15 in the perfect film"}, "film's_change": {"furthest_move": "Zn by 0.38 Å"}, "atoms_within_3.5_Å_xyz": "Zn -1.49 -0.55 0.23; Zn 0.05 0.92 -1.39; Zn 0.85 -1.51 -0.48; Zn 1.20 0.33 1.39; O 2.60 -0.66 -0.04; Zn -1.08 2.18 1.25; O -2.54 1.01 0.86; O -1.36 2.24 -1.33; O -1.98 -1.88 -1.18; O -0.32 1.09 2.77; O 1.92 1.22 -2.00; O -1.83 -1.52 1.90; O 1.58 -1.34 2.38; O 0.13 -3.18 0.40; O 0.91 -2.11 -2.33; O -0.20 0.18 -3.32; Zn -1.06 -1.51 -2.84", "trapped_electrons'_Kohn–Sham_level_eV": {"r²SCAN": -1.01, "HSE06": -1.77, "DD-PBE0": -2.73, "HISS": -2.32, "HSE06, relaxed": -1.73}, "formation_energy_eV": {"r²SCAN": 3.92, "HSE06": 3.77, "DD-PBE0": 3.87, "HISS": 4.28, "HSE06, relaxed": 3.75}, "a_lower_form_one_hop_away": {"hop": "the vacancy moves", "barrier_in_r²SCAN_eV": 0.86, "formation_energy_eV": {"r²SCAN": 2.93, "HSE06": 2.64, "DD-PBE0": 2.68, "HISS": 2.96, "HSE06, relaxed": 2.64}}}], "level_(+2/0)_from_the_conduction_edge_eV": {"r²SCAN": -0.32, "HSE06": -0.58, "DD-PBE0": -1.02, "HISS": -0.87, "HSE06, relaxed": -0.61}, "that_level_with_the_lower_forms_one_hop_away_eV": {"r²SCAN": -0.3, "HSE06": -0.56, "DD-PBE0": -1.0, "HISS": -0.85, "HSE06, relaxed": -0.58}, "stable_charge_at_the_conduction_edge,_before_any_hop": {"r²SCAN": "0", "HSE06": "0", "DD-PBE0": "0", "HISS": "0", "HSE06, relaxed": "0"}, "those_methods_agree_on_it": true, "levels_with_every_charge_at_the_chosen_site_eV": {"(+2/+1)": {"r²SCAN": -0.08, "HSE06": -0.33, "DD-PBE0": -0.77, "HISS": -0.61, "HSE06, relaxed": -0.36}, "(+1/0)": {"r²SCAN": -0.55, "HSE06": -0.82, "DD-PBE0": -1.26, "HISS": -1.13, "HSE06, relaxed": -0.86}}, "correlation_energy_U_there,_the_second_electron's_level_less_the_first's_eV": {"r²SCAN": -0.47, "HSE06": -0.49, "DD-PBE0": -0.5, "HISS": -0.52, "HSE06, relaxed": -0.5}, "notes": ["At charge +1, in r²SCAN, the highest filled level lies over the conduction edge or within 0.6 eV of it, so in a larger cell the band may take its electrons."], "note_on_the_runs": "A run of rough relaxations has up to four, with the time of all and the steps of the longest.", "run_times": ["rough r²SCAN relaxations of a search, in our DFT code, 22 runs (153 to 154 atoms): 30 to 532 s each on 8 vCPUs (AMD EPYC, Intel Xeon).", "relaxations with a learned potential, and not DFT, 2 runs (153 atoms): 5 to 7 s each on one shared H100.", "r²SCAN relaxation and single point, in our DFT code, 3 runs (153 atoms): 127 to 210 s each on 8 vCPUs (AMD EPYC).", "single points in HSE06, DD-PBE0, HISS, with the search for lower states, in our DFT code, 4 runs (153 to 154 atoms): 34 to 79 s each on one H200.", "HSE06 relaxation and single point, in our DFT code, 4 runs (153 to 154 atoms): 18 to 36 s each on one H200.", "rough r²SCAN relaxations of a search, in our DFT code (153 atoms): 198 s on 4 vCPUs (AMD EPYC).", "the molecule O₂ in each method, in our DFT code (2 atoms): 270 s on 8 vCPUs (AMD EPYC).", "r²SCAN force constants by finite differences, in our DFT code (154 atoms): 144 s on 8 vCPUs (AMD EPYC).", "rough r²SCAN relaxations of a search, in our DFT code (154 atoms): 11 s on one H200.", "r²SCAN relaxation and single point, in our DFT code (154 atoms): 17 s on one H200.", "single points in r²SCAN, HSE06, DD-PBE0, HISS, with the search for lower states, in our DFT code (154 atoms): 99 s on one H200.", "single points in HSE06, with the search for lower states, in our DFT code (154 atoms): 35 s on one H200."]}